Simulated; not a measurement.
{"material": "amorphous SiO₂/largely crystalline HfO₂ with an oxide layer of 50% Po and 50% Th", "family": "dipole layers between amorphous silica and largely crystalline hafnia", "design": {"dopant": "Th", "codopant": "Po", "share": 50}, "added_cations_1e14_per_cm2": {"Po": 3.63, "Th": 3.63}, "method": "Learned potentials made this structure. NEP89 quenched the two films, and PET-MAD relaxed them, and then, with every mass set to 25 u, melted the middle of the stack at 5000 K, held it at 3200 K for 4.5 ps, cooled it to 1400 K in 9 ps and then to 100 K, and relaxed it. r²SCAN at 500 eV (PAW, Γ point, dipole correction) then relaxed it for up to 12 steps, towards 0.12 eV/Å. Atoms tagged 0 stayed where the potentials put them, and those tagged 2 moved as one body. The undoped stacks' and crystalline oxides' values were calculated beforehand in the DFT code, with the same PAW files. A threshold shift is the vacuum step of a blank, which is the same stack with a layer of HfO₂, less this stack's.", "check_against_measurements": "This method missed its check: for six elements, differences between mean shifts were 0.32 V off, where 0.25 was allowed and predicting no change gives 0.44. That supports a large change's direction, and not its size. The other quantities are unchecked. No measured shift was compared for Po. No measured shift was compared for Th.", "limits": "There is no silicon channel, gate metal or fixed charge, and the layer was put at the interface by hand. The potentials have no explicit long-range electrostatics. PET-MAD's energies favour large dipoles more than r²SCAN's do, so it probably exaggerates differences between layers. The slab's free faces can set its gap. The melt's height is fixed by an assumed volume for each oxide, which the added thickness mostly repeats.", "note": "This is one small glass. Its step scatters from glass to glass by 0.6 to 1.2 V, depending on the layer, so only the mean of many is a prediction. A state's shares are as the DFT code divides it among the atoms, and another division would give other shares.", "zero_of_the_shifts": "The blank only adds HfO₂ to HfO₂, which should shift nothing, yet its vacuum step lies 0.26 ± 0.05 V from that of the stack with no layer, for an unknown cause. So the zero of these shifts is unsure by about that much, and those from the blank were mostly more negative than the measured ones.", "threshold_shift_of_all_cells_V": {"mean": -0.834, "standard_error": 0.07, "cells": 127, "mean_from_the_stack_with_no_layer": -0.569}, "r2SCAN": {"vacuum_step_hafnia_less_silica_eV": -1.042, "slab_gap_eV": 3.406, "highest_filled_state_shares": {"O": 0.94, "Si": 0.0, "Hf": 0.04, "Po": 0.0, "Th": 0.02}, "lowest_empty_state_shares": {"O": 0.52, "Si": 0.0, "Hf": 0.16, "Po": 0.32, "Th": 0.0}, "threshold_shift_V": -0.633, "largest_force_left_eV_per_angstrom": 0.083, "dopants": {"Po": {"effective_coordination_number": 3.46, "oxygen_bond_angstrom": 2.053, "share_of_its_oxygens_on_Si": 0.2, "share_of_its_oxygens_on_Hf": 0.67}, "Th": {"effective_coordination_number": 6.08, "oxygen_bond_angstrom": 2.37, "share_of_its_oxygens_on_Si": 0.33, "share_of_its_oxygens_on_Hf": 0.52}}, "Si_O_Si_bridges": 42, "oxygens_on_one_Si": 12, "O_O_bonds": 0}, "structure_from_the_learned_potentials": {"cell_angstrom": [10.5, 10.5, 30.0], "elements": "O O O Si O O O Si Si Si O O O O Si O O O O O O O O O O Si Si O O O Si Si O Si O O Si O O O Si Si Si O Si O O Si O O O O O O O O Si O Si O O Si Si O Si O Si Si O Si O O O Hf O O Hf O O Hf O O O Hf O O Hf Hf Hf O O Hf Hf O O O Hf Hf O O O O O O O Hf O Hf Hf Hf O O O O O O O Hf O O Hf O O Hf O Hf O O O Hf Hf O Hf O O O O O O O O Hf Hf O O Po O O Th Po Po Th Th O O O Po O O O O O O O O O O Th", "tags": "100111011010110110000010100110101110001000001010011100100010110000110111221221111112122221112211212222122111121212221111221121111111212112222121111111111111111111111111", "positions_angstrom": [[8.171, 9.542, 12.22], [8.244, 7.063, 5.272], [1.873, 1.411, 7.091], [3.664, 5.532, 11.215], [1.909, 8.886, 15.686], [2.547, 6.279, 10.241], [1.326, 9.439, 7.36], [6.836, 5.539, 11.045], [9.704, 2.687, 9.658], [7.905, 9.722, 8.568], [1.85, 1.315, 15.418], [9.821, 8.393, 6.55], [1.016, 4.529, 15.208], [2.086, 0.961, 11.768], [4.308, 3.884, 6.48], [4.248, 5.684, 15.453], [5.875, 2.938, 9.74], [9.495, 9.501, 8.897], [7.973, 9.884, 5.357], [5.726, 4.216, 5.757], [7.394, 2.097, 5.624], [3.8, 10.243, 7.586], [7.841, 5.446, 19.453], [7.485, 3.846, 7.674], [7.192, 3.992, 11.554], [7.238, 3.66, 6.061], [0.405, 1.994, 6.841], [0.231, 2.339, 10.797], [7.396, 6.517, 12.212], [1.698, 5.361, 7.827], [4.206, 9.477, 13.261], [2.68, 9.256, 8.208], [3.581, 3.969, 10.667], [1.986, 9.919, 11.277], [8.298, 2.02, 10.054], [7.784, 0.582, 7.687], [1.443, 4.853, 6.297], [3.001, 4.612, 5.786], [6.336, 4.096, 14.302], [8.394, 4.509, 5.282], [8.338, 4.94, 8.532], [3.43, 1.327, 7.481], [1.965, 6.646, 8.766], [0.536, 7.417, 8.823], [6.846, 10.15, 11.511], [4.382, 4.26, 8.084], [9.465, 4.274, 9.49], [0.031, 8.687, 7.953], [7.431, 8.528, 7.529], [2.512, 9.701, 9.766], [1.248, 3.37, 12.876], [7.566, 8.081, 18.764], [0.649, 3.451, 6.204], [0.347, 5.81, 5.493], [6.987, 9.776, 9.909], [4.195, 2.248, 6.393], [9.213, 5.822, 5.808], [9.158, 5.789, 7.435], [3.433, 1.092, 15.543], [9.852, 1.128, 5.96], [2.908, 9.114, 12.361], [0.848, 1.93, 12.233], [8.248, 0.815, 6.133], [3.086, 7.684, 8.148], [8.273, 8.459, 6.114], [10.147, 2.132, 8.236], [0.364, 4.481, 13.666], [4.36, 3.321, 9.41], [3.798, 1.894, 8.953], [6.984, 2.553, 10.805], [4.059, 0.33, 14.182], [5.252, 5.869, 10.882], [9.224, 0.952, 22.452], [5.3, 9.789, 23.153], [4.166, 2.528, 15.748], [4.026, 2.646, 24.35], [5.499, 6.11, 22.84], [2.686, 9.251, 19.037], [9.652, 7.753, 22.037], [1.149, 5.985, 19.101], [10.241, 7.507, 18.905], [9.652, 2.456, 18.436], [8.592, 0.379, 19.395], [2.919, 7.672, 24.097], [7.691, 8.968, 21.368], [1.132, 4.322, 22.657], [5.393, 2.576, 22.81], [7.853, 0.91, 23.988], [0.462, 6.319, 22.64], [10.144, 4.821, 18.015], [1.072, 6.638, 16.799], [5.967, 4.521, 19.841], [2.679, 4.325, 23.96], [3.48, 9.627, 24.545], [8.965, 3.716, 22.128], [7.372, 6.532, 21.874], [0.061, 2.52, 22.917], [1.301, 8.563, 17.555], [6.099, 8.058, 23.642], [6.948, 5.897, 24.338], [3.886, 4.23, 22.315], [6.414, 4.295, 22.433], [10.142, 5.594, 20.677], [8.813, 9.431, 23.951], [1.225, 8.267, 23.187], [7.69, 1.76, 18.1], [2.416, 1.427, 19.328], [0.138, 0.786, 19.381], [5.306, 4.087, 16.138], [8.074, 7.531, 23.512], [6.001, 0.723, 18.627], [9.222, 2.579, 24.47], [5.286, 4.436, 18.078], [1.548, 2.655, 24.522], [1.65, 6.081, 24.401], [1.203, 0.664, 22.982], [0.358, 9.77, 20.541], [9.239, 3.844, 20.073], [7.293, 8.394, 15.096], [0.248, 2.448, 20.735], [10.311, 9.76, 22.389], [3.953, 7.7, 22.439], [9.293, 4.138, 13.732], [7.968, 2.971, 14.637], [6.237, 10.466, 24.728], [3.575, 7.638, 20.263], [0.603, 0.074, 17.596], [2.174, 4.211, 19.197], [8.057, 0.155, 16.784], [3.959, 0.238, 18.832], [6.98, 9.694, 19.757], [4.407, 8.211, 14.251], [7.986, 4.223, 23.836], [7.714, 1.006, 14.258], [6.516, 0.848, 22.424], [7.08, 2.886, 16.497], [9.678, 2.403, 15.813], [6.747, 2.662, 24.318], [9.378, 5.956, 23.848], [3.903, 0.85, 22.474], [4.104, 5.938, 24.359], [8.58, 7.149, 20.38], [2.779, 1.046, 24.121], [4.781, 2.806, 20.428], [1.898, 6.718, 20.953], [9.624, 8.048, 12.123], [4.95, 9.357, 20.198], [2.824, 6.915, 18.551], [6.024, 6.524, 14.125], [0.648, 3.287, 16.889], [2.705, 3.008, 20.697], [10.433, 0.011, 15.202], [8.79, 6.908, 17.011], [7.412, 2.986, 19.734], [7.093, 5.886, 16.021], [5.006, 6.17, 20.587], [6.607, 10.258, 15.46], [7.458, 5.82, 9.56], [10.243, 8.536, 13.91], [0.49, 9.32, 11.286], [0.651, 6.011, 13.22], [5.536, 9.536, 12.292], [6.6, 1.261, 11.706], [3.89, 0.213, 16.855], [9.867, 8.645, 16.528], [10.417, 1.109, 13.244], [3.517, 5.903, 12.768], [2.285, 6.789, 14.75]]}, "structure_after_r2SCAN": {"cell_angstrom": [10.5, 10.5, 30.0], "elements": "O O O Si O O O Si Si Si O O O O Si O O O O O O O O O O Si Si O O O Si Si O Si O O Si O O O Si Si Si O Si O O Si O O O O O O O O Si O Si O O Si Si O Si O Si Si O Si O O O Hf O O Hf O O Hf O O O Hf O O Hf Hf Hf O O Hf Hf O O O Hf Hf O O O O O O O Hf O Hf Hf Hf O O O O O O O Hf O O Hf O O Hf O Hf O O O Hf Hf O Hf O O O O O O O O Hf Hf O O Po O O Th Po Po Th Th O O O Po O O O O O O O O O O Th", "tags": "100111011010110110000010100110101110001000001010011100100010110000110111221221111112122221112211212222122111121212221111221121111111212112222121111111111111111111111111", "positions_angstrom": [[8.274, 9.552, 12.115], [8.244, 7.063, 5.272], [1.873, 1.411, 7.091], [3.682, 5.505, 11.182], [2.073, 8.834, 15.572], [2.559, 6.253, 10.227], [1.326, 9.439, 7.36], [6.848, 5.531, 11.024], [9.727, 2.686, 9.662], [7.905, 9.722, 8.568], [1.984, 1.279, 15.324], [9.821, 8.393, 6.55], [1.044, 4.538, 15.104], [2.141, 0.95, 11.79], [4.308, 3.884, 6.48], [4.439, 5.621, 15.38], [5.911, 2.906, 9.673], [9.495, 9.501, 8.897], [7.973, 9.884, 5.357], [5.726, 4.216, 5.757], [7.394, 2.097, 5.624], [3.8, 10.243, 7.586], [8.12, 5.341, 19.326], [7.485, 3.846, 7.674], [7.179, 3.977, 11.509], [7.238, 3.66, 6.061], [0.405, 1.994, 6.841], [0.297, 2.325, 10.756], [7.463, 6.49, 12.176], [1.698, 5.361, 7.827], [4.325, 9.422, 13.246], [2.68, 9.256, 8.208], [3.631, 3.945, 10.66], [2.066, 9.916, 11.282], [8.338, 2.003, 10.086], [7.784, 0.582, 7.687], [1.443, 4.853, 6.297], [3.001, 4.612, 5.786], [6.488, 4.047, 14.243], [8.394, 4.509, 5.282], [8.338, 4.94, 8.532], [3.43, 1.327, 7.481], [1.965, 6.646, 8.766], [0.536, 7.417, 8.823], [6.904, 10.145, 11.486], [4.382, 4.26, 8.084], [9.458, 4.273, 9.502], [0.031, 8.687, 7.953], [7.431, 8.528, 7.529], [2.562, 9.708, 9.764], [1.326, 3.371, 12.807], [7.839, 7.985, 18.671], [0.649, 3.451, 6.204], [0.347, 5.81, 5.493], [6.976, 9.765, 9.888], [4.195, 2.248, 6.393], [9.213, 5.822, 5.808], [9.158, 5.789, 7.435], [3.567, 1.055, 15.492], [9.852, 1.128, 5.96], [3.008, 9.113, 12.352], [0.89, 1.924, 12.205], [8.248, 0.815, 6.133], [3.086, 7.684, 8.148], [8.273, 8.459, 6.114], [10.147, 2.132, 8.236], [0.409, 4.487, 13.554], [4.392, 3.304, 9.393], [3.798, 1.894, 8.953], [6.99, 2.533, 10.772], [4.236, 0.272, 14.17], [5.266, 5.884, 10.89], [9.502, 0.825, 22.329], [5.578, 9.662, 23.029], [4.274, 2.507, 15.676], [4.305, 2.519, 24.227], [5.778, 5.982, 22.717], [3.015, 9.138, 18.909], [9.941, 7.632, 21.922], [1.457, 5.886, 18.989], [10.524, 7.399, 18.839], [9.948, 2.371, 18.327], [8.87, 0.294, 19.28], [3.198, 7.545, 23.973], [8.013, 8.852, 21.258], [1.41, 4.195, 22.534], [5.672, 2.449, 22.687], [8.132, 0.782, 23.865], [0.74, 6.192, 22.517], [10.389, 4.749, 17.879], [1.373, 6.561, 16.753], [6.249, 4.407, 19.738], [2.958, 4.198, 23.836], [3.759, 9.5, 24.422], [9.231, 3.585, 21.998], [7.661, 6.402, 21.756], [0.34, 2.393, 22.794], [1.539, 8.501, 17.463], [6.377, 7.931, 23.518], [7.226, 5.77, 24.214], [4.164, 4.102, 22.191], [6.692, 4.168, 22.31], [10.426, 5.472, 20.568], [9.092, 9.304, 23.827], [1.504, 8.14, 23.064], [7.992, 1.666, 17.968], [2.682, 1.294, 19.299], [0.429, 0.71, 19.299], [5.476, 4.01, 16.074], [8.353, 7.404, 23.388], [6.309, 0.544, 18.404], [9.501, 2.452, 24.346], [5.483, 4.351, 18.017], [1.827, 2.528, 24.399], [1.928, 5.954, 24.278], [1.482, 0.536, 22.858], [0.64, 9.665, 20.414], [9.515, 3.748, 19.959], [7.395, 8.38, 15.032], [0.555, 2.367, 20.631], [10.589, 9.632, 22.265], [4.232, 7.572, 22.315], [9.351, 4.098, 13.602], [8.076, 2.869, 14.526], [6.516, 10.339, 24.604], [3.876, 7.527, 20.163], [0.874, 0.011, 17.511], [2.374, 4.051, 19.048], [8.4, 0.121, 16.572], [4.245, 0.153, 18.785], [7.276, 9.595, 19.665], [4.51, 8.134, 14.208], [8.264, 4.096, 23.712], [7.643, 0.934, 14.147], [6.795, 0.721, 22.3], [7.204, 2.752, 16.396], [9.787, 2.386, 15.737], [7.026, 2.535, 24.195], [9.656, 5.828, 23.724], [4.182, 0.723, 22.351], [4.383, 5.81, 24.236], [8.864, 7.045, 20.278], [3.057, 0.919, 23.997], [5.057, 2.662, 20.291], [2.196, 6.59, 20.838], [9.686, 8.057, 12.056], [5.248, 9.294, 20.167], [3.157, 6.772, 18.47], [6.204, 6.507, 14.152], [0.821, 3.229, 16.721], [2.983, 2.923, 20.573], [10.576, -0.095, 15.159], [9.06, 6.767, 16.965], [7.689, 2.879, 19.58], [7.297, 5.801, 15.988], [5.299, 6.056, 20.483], [6.766, 10.214, 15.503], [7.448, 5.831, 9.538], [10.225, 8.495, 13.856], [0.579, 9.305, 11.307], [0.679, 6.021, 13.124], [5.644, 9.468, 12.281], [6.586, 1.244, 11.665], [4.05, 0.203, 16.805], [10.108, 8.544, 16.498], [10.422, 1.141, 13.215], [3.491, 5.839, 12.731], [2.428, 6.71, 14.653]]}, "run_times": ["melt and quench of 2 cells with the learned potential PET-MAD, 64 runs (168 atoms): 4,283 to 6,099 s each on 4 vCPUs (AMD EPYC).", "r²SCAN relaxation, 128 runs (168 atoms): 510 to 3,477 s each on 16 vCPUs (AMD EPYC, Intel Xeon).", "HSE06 single point, 4 runs (168 atoms): 760 to 1,526 s each on 16 vCPUs (AMD EPYC, Intel Xeon)."]}